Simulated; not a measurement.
{"formula": "CeNpN3", "space_group": "Pnma", "property": "relaxed structure and formation energy", "method": {"name": "r²SCAN", "program": "dft", "known_error": "On compounds of Pa to Cm in our tests, with or without rVV10, it missed over 50 measured formation enthalpies by 0.07 to 0.08 eV per atom and 147 volumes by 2.2% on average."}, "notes": ["A learned potential took the relaxation's first steps, and DFT finished it. No distortion of lower symmetry was looked for, except any that an order of spins or orbitals brings, so the crystal may be unstable against one.", "The values with spin–orbit coupling rest on a further run, with no atom moved and the spins started along c. All the others leave it out. With Pa to Cm we haven't tested the coupling's effect on the formation energy against measurement, and it can differ much between functionals and between programs.", "The hull is built from a list of measured and predicted phases of these elements, in the same method. Most of those were relaxed by a learned potential and then loosely by DFT, which in a few left the potential's cell as it was.", "In our tests the cohesive energies of Th to Cm missed by up to 1 eV per atom.", "The states at the Fermi level are averaged over about 0.1 eV.", "A label such as N1 counts that element's sites, in the structure's order.", "The formation energy is relative to fcc Ce, α-Np and N₂ molecules.", "Our list of phases has no other structure of this formula, so none was compared.", "r²SCAN leaves the 4f electron of trivalent Ce at the Fermi level, which can make an insulator a metal. A partly filled 4f shell has several states in r²SCAN, and a calculation can end in one that is up to 0.1 eV per atom above the lowest.", "A partly filled 5f shell has several states in r²SCAN, and a calculation can end in one that is up to 0.1 eV per atom above the lowest, with another gap and another ranking of the magnetic orders. In our tests, r²SCAN's volumes for metals with moments on uranium, plutonium or americium ran from 6% too small to 15% too large.", "The moments on neptunium are the spins alone, without the orbital moment, which opposes the spin and is usually as large or larger. The real moments on neptunium, and their order, may be quite different, and in many such metals they vanish.", "Neptunium has no stable isotope, so this crystal is radioactive.", "DFT can miss strong correlation in the 5f bands of neptunium, so the real states at the Fermi level may be quite different.", "r²SCAN can give a metal moments that are too large, or that the real one lacks, and can choose the wrong order.", "The moment on Ce is the spin alone, without the orbital moment, which opposes the spin and is usually larger."], "values": {"formation_energy_eV_per_atom": -1.538, "energy_above_hull_meV_per_atom": 7, "cohesive_energy_eV_per_atom": 6.08, "band_gap_eV": 0.0, "states_at_fermi_level_per_eV_per_atom": 0.46, "unenhanced_sommerfeld_coefficient_mJ_per_K2_per_mol_of_atoms": 1.08, "density_g_per_cm3": 9.56, "volume_Å3_per_atom": 14.56, "magnetic_order": "ferromagnetic", "kind_of_order_is_decided_in_this_method": true, "net_moment_μB_per_formula_unit": 2.0, "formation_energy_with_spin_orbit_eV_per_atom": -1.586, "band_gap_with_spin_orbit_eV": 0.0, "states_at_fermi_level_with_spin_orbit_per_eV_per_atom": 0.58, "dimensions_of_bonding": 3, "is_polar": false, "nearest_neighbours_Å": {"Np–N": 2.07, "Ce–N": 2.4}, "neighbours": {"Ce": "8 N at 2.40 to 2.98 Å and 6 Np (2 at 3.41, 2 at 3.55 and 2 at 3.64 Å) [2 more N at 3.51 to 3.55 Å]", "Np": "6 N (2 at 2.07, 2 at 2.19 and 2 at 2.28 Å) and 6 Ce (2 at 3.41, 2 at 3.55 and 2 at 3.64 Å) [NpN₆ octahedron, uneven bonds]", "N1": "2 Np at 2.19 Å and 2 Ce at 2.40 and 2.58 Å", "N2": "2 Np at 2.07 and 2.28 Å and 3 Ce (1 at 2.49, 1 at 2.77 and 1 at 2.98 Å)"}, "lowest_mixture_of_other_formulas": [{"formula": "Ce3NpN6", "space_group": "R-3", "share_of_atoms": 0.667, "formation_energy_eV_per_atom": -1.542, "structure_is_from": "Alexandria"}, {"formula": "Np2N3", "space_group": "Ia-3", "share_of_atoms": 0.333, "formation_energy_eV_per_atom": -1.549, "structure_is_from": "the Materials Project"}], "energy_above_that_mixture_meV_per_atom": 7}, "structure": {"cell": {"a": 5.984, "b": 8.354, "c": 5.826}, "sites": [["Ce", "4c", 0.0489, 0.25, 0.4905], ["Np", "4a", 0, 0, 0], ["N", "4c", 0.4659, 0.25, 0.6061], ["N", "8d", 0.1913, 0.5538, 0.715]], "relaxed_in": "r²SCAN", "before_relaxation": {"source": "a calculated one from the Alexandria database", "space_group": "Pnma", "cell": {"a": 5.963, "b": 8.352, "c": 5.825}, "sites": [["Ce", "4c", 0.0504, 0.25, 0.489], ["Np", "4a", 0, 0, 0], ["N", "4c", 0.4569, 0.25, 0.6178], ["N", "8d", 0.191, 0.5605, 0.7092]]}}, "notes_on_the_results": {"notes": ["Through its 8 N, Ce shares faces with 2 Np, edges with 4 Ce and 4 Np, and corners with 6 Ce and 2 Np. Through its 6 N, Np shares faces with 2 Ce, edges with 4 Ce, and corners with 2 Ce and 6 Np (Np–N–Np 145 to 148°)."]}, "run_times": {"relaxation_and_ground_state": ["The learned potential PET-OMat, first guess at the structure, which DFT may not use (20 atoms): 7 s on 4 vCPUs (Intel Xeon).", "r²SCAN single point, 2 runs (20 atoms): 51 s (120 k-points, light settings) and 2.5 min (36 k-points, spin-polarised) on 4 vCPUs (Intel Xeon).", "r²SCAN single point, 33 runs (spin-polarised): from 30 s (20 atoms, 120 k-points, light settings) to 50 min (40 atoms, 54 k-points, light settings) on 16 vCPUs, summing to 2.7 h.", "r²SCAN relaxation, 5 runs (spin-polarised): from 2.9 min (20 atoms, 150 k-points, 9 steps) to 27 min (20 atoms, 150 k-points, 10 steps) on 16 vCPUs, summing to 64 min.", "r²SCAN single point with band energies, 2 runs (20 atoms, 288 k-points, spin-polarised): 3.5 min (bands at 170 k-points) and 4.2 min (bands at 4 k-points) on 16 vCPUs (Intel Xeon).", "r²SCAN single point with density of states (20 atoms, 64 k-points, 512-point k-mesh for the density of states, spin-polarised): 31 s on 16 vCPUs (AMD EPYC).", "r²SCAN+SOC single point with density of states (20 atoms, 64 k-points, 512-point k-mesh for the density of states): 13 min on 16 vCPUs (Intel Xeon).", "Together these used 67 vCPU-hours."]}}